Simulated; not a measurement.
{"series": "MoSe₂ in alternating (ABA) stacking", "what_changes": "the number of layers", "about": "These values are gathered from the members' own records, and the series may have further members that aren't given here. A pair of members is compared in the methods that have both. The methods disagree on it if two put it in opposite orders, each by more than any stated margin, and it's otherwise too close to tell if one is within that margin. Signs are counted likewise. A percentage is null where the mean size is within the margin. Agreement between methods doesn't show that they're right.", "quantities": [{"quantity": "the potential's step, in mV", "methods_and_checks": ["Plane-wave PAW DFT in VASP, for free-standing layers with static nuclei, each in its method's own structure. Any values in HSE06 or the RPA are instead single points on the r²SCAN+rVV10 structures. Each layer's type of structure is assumed, and it may never have been made in that form. A stacking's letters are its planes' sites from the bottom, with capitals for the anions and a space between layers. A step is the electrostatic potential in the vacuum above less that below. r²SCAN+rVV10's steps are 10% off measured ones in bilayers and 20% in thicker stacks, for BN and dichalcogenides. It puts MoS₂'s above those of WS₂, MoSe₂ and WSe₂, where the one study of all four puts it lowest. Binding energies and gaps weren't checked against measurements. "], "members": [{"member": "3 layers, as AbA BcB AbA", "r²SCAN+rVV10": 0.0, "LDA": 0.0, "HSE06-D3(BJ)": 0.0}, {"member": "3 layers, as AbA CaC AbA", "r²SCAN+rVV10": 0.0, "LDA": 0.0, "HSE06-D3(BJ)": 0.0}, {"member": "4 layers, as AbA BcB AbA BcB", "r²SCAN+rVV10": -48.3, "LDA": -70.2, "HSE06-D3(BJ)": -46.6}, {"member": "5 layers, as AbA BcB AbA BcB AbA", "r²SCAN+rVV10": 0.0, "LDA": 0.0, "HSE06-D3(BJ)": 0.0}, {"member": "5 layers, as AbA CaC AbA CaC AbA", "r²SCAN+rVV10": 0.0, "LDA": 0.0, "HSE06-D3(BJ)": 0.0}, {"member": "6 layers, as AbA BcB AbA BcB AbA BcB", "r²SCAN+rVV10": -48.9, "LDA": -71.1, "HSE06-D3(BJ)": -47.2}], "agreement": {"margin": 2.0, "all methods": {"on_each_member's_sign": {"agree": 2, "disagree": 0}, "on_each_pair's_order": {"agree": 8, "disagree": 0, "too_close_to_tell": 7}}, "LDA against r²SCAN+rVV10": {"on_each_member's_sign": {"agree": 2, "disagree": 0}, "on_each_pair's_order": {"agree": 8, "disagree": 0, "too_close_to_tell": 7}, "mean_difference": -7.35, "mean_absolute_difference_as_percent_of_the_mean_size": 45.4, "mean_absolute_difference_in_changes_between_members_as_percent_of_their_mean_size": 45.4}, "HSE06-D3(BJ) against r²SCAN+rVV10": {"on_each_member's_sign": {"agree": 2, "disagree": 0}, "on_each_pair's_order": {"agree": 8, "disagree": 0, "too_close_to_tell": 7}, "mean_difference": 0.567, "mean_absolute_difference_as_percent_of_the_mean_size": 3.5, "mean_absolute_difference_in_changes_between_members_as_percent_of_their_mean_size": 3.5}}}, {"quantity": "the binding energy per interface, in meV/Å²"}, {"quantity": "the gap, in eV", "methods_and_checks": ["Plane-wave PAW DFT in VASP, for free-standing layers with static nuclei, each in its method's own structure. Any values in HSE06 or the RPA are instead single points on the r²SCAN+rVV10 structures. Each layer's type of structure is assumed, and it may never have been made in that form. A stacking's letters are its planes' sites from the bottom, with capitals for the anions and a space between layers. A step is the electrostatic potential in the vacuum above less that below. r²SCAN+rVV10's steps are 10% off measured ones in bilayers and 20% in thicker stacks, for BN and dichalcogenides. It puts MoS₂'s above those of WS₂, MoSe₂ and WSe₂, where the one study of all four puts it lowest. Binding energies and gaps weren't checked against measurements. "], "members": [{"member": "3 layers, as AbA BcB AbA", "r²SCAN+rVV10": 1.203, "LDA": 0.931, "HSE06": 1.625}, {"member": "3 layers, as AbA CaC AbA", "r²SCAN+rVV10": 1.205, "LDA": 0.938, "HSE06": 1.627}, {"member": "4 layers, as AbA BcB AbA BcB", "r²SCAN+rVV10": 1.134, "LDA": 0.859, "HSE06": 1.552}, {"member": "5 layers, as AbA BcB AbA BcB AbA", "r²SCAN+rVV10": 1.097, "LDA": 0.822, "HSE06": 1.513}, {"member": "5 layers, as AbA CaC AbA CaC AbA", "r²SCAN+rVV10": 1.097, "LDA": 0.823, "HSE06": 1.513}, {"member": "6 layers, as AbA BcB AbA BcB AbA BcB", "r²SCAN+rVV10": 1.072, "LDA": 0.8, "HSE06": 1.486}], "agreement": {"margin": 0.01, "all methods": {"on_each_member's_sign": {"disagree": 0}, "on_each_pair's_order": {"agree": 13, "disagree": 0, "too_close_to_tell": 2}}, "LDA against r²SCAN+rVV10": {"on_each_member's_sign": {"disagree": 0}, "on_each_pair's_order": {"agree": 13, "disagree": 0, "too_close_to_tell": 2}, "mean_difference": -0.273, "mean_absolute_difference_as_percent_of_the_mean_size": 24.0}, "HSE06 against r²SCAN+rVV10": {"on_each_member's_sign": {"disagree": 0}, "on_each_pair's_order": {"agree": 13, "disagree": 0, "too_close_to_tell": 2}, "mean_difference": 0.418, "mean_absolute_difference_as_percent_of_the_mean_size": 36.8, "mean_absolute_difference_in_changes_between_members_as_percent_of_their_mean_size": 5.9}}}]}